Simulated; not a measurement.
{"formula": "Y5Zn4Al", "space_group": "P4/mmm", "property": "orbital make-up of the electronic states", "method": {"name": "r²SCAN, with Löwdin's projections of the states", "program": "our DFT code", "known_error": "In our tests on 61 crystals, our DFT code and VASP agreed within 0.05 eV on a centre and 1 point on a share nine times in ten, but another choice of orbitals often changes a share by 10 to 60% of itself, and typically moves a centre by 0.1 eV, or by 0.3 for an early metal's d and 0.7 for a metal's p."}, "notes": ["Our DFT code projects the states on free atoms' orbitals, made orthogonal by Löwdin's method, and our own script averages over energy, so counts and shares are approximate.", "A shell's centre is the mean energy of the middle 80% of its filled states, over all its element's atoms, and its marks are the means around their 10% and 90% points. Its count includes its share of the bonds, so a formally empty shell has one too.", "In our tests against measurement (in arXiv:1505.05245 and arXiv:2007.11150), r²SCAN put the d states of Zn and Cd 1.6 to 3.2 eV too high.", "Energies are from the Fermi level, and states are counted down to −17 eV. A shell may have gaps between its marks, so its centre is a mean and needn't be a level. Weight in a distant band can pull a mark far out, and the centre too.", "Densities of states are of both spins, and are converged to about 5%, except beside narrow peaks and in dips. Those at the Fermi level are averaged over about 0.1 eV, so beside a steep edge they take in its tail.", "The rest of the states lies in shells that aren't named, such as most elements' outer s, or in no orbital, as between the atoms. Most metals' empty p shells aren't projected on, so their neighbours' counts and shares take in part of that weight.", "The d shell of Y is wide enough to take in part of the neighbours' states, so its weight in the filled states and at the Fermi level can be too high."], "values": {"filled_shells": {"Y 4d": {"electrons_per_atom": 2.4, "centre_eV": -1.77, "lower_mark_eV": -4.7, "upper_mark_eV": -0.2}, "Zn 3d": {"electrons_per_atom": 9.9, "centre_eV": -7.2, "lower_mark_eV": -7.3, "upper_mark_eV": -7.1}, "Al 3p": {"electrons_per_atom": 2.4, "centre_eV": -1.95, "lower_mark_eV": -4.7, "upper_mark_eV": -0.5}}, "states_at_the_fermi_level_per_eV_per_atom": 0.78, "mean_states_per_eV_per_atom_in_ranges_from_the_fermi_level": {"−1.5 to 0 eV": 0.67, "−0.3 to 0 eV": 0.73, "0 to 0.3 eV": 0.74, "0 to 1.5 eV": 0.69}, "shares_at_the_fermi_level_percent": {"Y 4d": 77, "Al 3p": 3, "Zn 3d": 1, "the rest": 18}, "states_at_the_fermi_level_per_eV_per_atom_of_its_element": {"Y 4d": 1.2, "Zn 3d": 0.022, "Al 3p": 0.24}}, "structure": {"cell": {"a": 3.565, "c": 17.959}, "sites": [["Y", "1a", 0, 0, 0], ["Y", "2g", 0, 0, 0.1985], ["Y", "2g", 0, 0, 0.3963], ["Zn", "2h", 0.5, 0.5, 0.0998], ["Zn", "2h", 0.5, 0.5, 0.2973], ["Al", "1d", 0.5, 0.5, 0.5]], "relaxed_in": "r²SCAN", "starting_structure": "a calculated one from the Alexandria database"}, "ground_state": {"method": "r²SCAN", "program": "our DFT code", "energy_above_hull_meV_per_atom": 2, "magnetic_order": "none"}, "notes_on_the_results": {"notes": ["Within 1.5 eV of the Fermi level the density of states, per eV and atom and averaged over about 0.1 eV, is highest (1.31) at +1.45 eV. Within 1.5 eV of the Fermi level it is lowest (0.26) at +0.85 eV."]}, "run_times": {"this_property": ["Our DFT code, r²SCAN single point with density of states (10 atoms, 300 k-points, 1,296-point k-mesh for the density of states): 20 s on 16 vCPUs (AMD EPYC)."]}}